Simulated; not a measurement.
{"formula": "NpHCl5", "space_group": "C2/c", "property": "band gap", "method": {"name": "HSE06, without phonons or spin–orbit coupling", "program": "dft", "known_error": "We have no test on such magnets, and in our tests on four magnetic dioxides of actinides HSE06 missed the measured gap by 0.3 eV on average."}, "notes": ["Spin–orbit coupling, which is left out, splits a partly filled f shell, and may change this gap markedly.", "Coordinates of k are in the reciprocal axes of the conventional cell.", "The remaining notes are on the crystal's structure and ground state.", "A partly filled 5f shell has several states in r²SCAN, and a calculation can end in one that is up to 0.1 eV per atom above the lowest, with another gap and another ranking of the magnetic orders.", "The ground state's moments on neptunium are the spins alone, without the orbital moments that spin–orbit coupling brings. The real moments on neptunium, and their order, may be quite different, or they may vanish.", "r²SCAN puts the filled 5f levels of neptunium too high and the empty ones too low, so the real gap may be much wider than r²SCAN's, as it was by 1.5 to 2 eV in our tests of three dioxides.", "r²SCAN+rVV10 can choose the wrong magnetic order, or give one to a crystal that really has none."], "caution": "The crystal's structure or ground state is in some doubt; see the notes after the results.", "values": {"band_gap_eV": 3.1, "gap_type": "direct", "valence_top_at": "zone-boundary point k = (0, 1, 0)", "conduction_bottom_at": "zone-boundary point k = (0, 1, 0)", "least_direct_gap_eV": 3.1, "band_gap_with_spin_orbit_eV": null}, "structure": {"cell": {"a": 6.809, "b": 12.428, "c": 9.005, "beta": 107.03}, "sites": [["Np", "4c", 0.25, 0.25, 0], ["H", "4e", 0, 0.147, 0.25], ["Cl", "4e", 0, 0.6501, 0.25], ["Cl", "8f", 0.0559, 0.1427, 0.4303], ["Cl", "8f", 0.2065, 0.4024, 0.1672]], "relaxed_in": "r²SCAN+rVV10", "starting_structure": "a calculated one from the Alexandria database"}, "ground_state": {"method": "r²SCAN+rVV10", "program": "dft", "energy_above_hull_meV_per_atom": 56, "band_gap_eV": 1.44, "band_gap_with_spin_orbit_eV": 1.4, "magnetic_order": "ferromagnetic", "kind_of_order_is_decided_in_this_method": false}, "notes_on_the_results": {"notes": ["Both edges belong to the majority spin.", "HSE06 with spin–orbit coupling isn't set up here for magnets. The change that the coupling makes in r²SCAN+rVV10 would leave a gap of 3.05 eV, but what it does to this partly filled shell there needn't hold in HSE06.", "The remaining notes are on the crystal's structure and ground state.", "The magnetic order is undecided, since the lowest states are too close to rank with confidence."]}, "run_times": {"this_property": ["HSE06 single point with band energies, 2 runs (14 atoms, 3×3×3 k-mesh, bands at 5 k-points, spin-polarised): 4.8 to 5.0 min each on 16 vCPUs (Intel Xeon).", "PBEsol+U single point, 2 runs (14 atoms, 12 k-points, spin-polarised): 16 to 60 s each on 4 vCPUs (Intel Xeon).", "PBEsol+U search for the lowest filling of the orbitals (14 atoms, 12 k-points, spin-polarised, light settings): 72 s on 4 vCPUs (Intel Xeon).", "Together these used 2.8 vCPU-hours."]}}